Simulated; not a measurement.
{"formula": "CaInPuCl6", "space_group": "P-31c", "property": "effective masses", "method": {"name": "r²SCAN+rVV10 without spin–orbit coupling or phonons, as the bare bands' conductivity masses, averaged over each edge's carriers at 300 K", "program": "The DFT code and BoltzTraP2 26.3.1"}, "notes": ["A carrier's mass is the harmonic mean over directions.", "The distance to the next band is the least at one k-point, among the states within 0.1 eV of the edge.", "The masses are averaged over magnetic domains.", "A density-of-states mass is that of one band with both spins which would hold as many carriers.", "The moments are held in their order, which a real crystal may have lost at 300 K. Another order, even of nearly the same energy, can halve or double a heavy mass.", "Values are capped at 50 mₑ. A heavier mass is only rough, and the interpolation's noise can make it far too light.", "In reality an actinide's 5f bands are much changed by spin–orbit coupling and by correlation, which are left out, so the figures for any edge that is made of them are only a rough guide.", "The remaining notes are on the crystal's structure and ground state.", "A partly filled 5f shell has several states in r²SCAN, and a calculation can end in one that is up to 0.1 eV per atom above the lowest, with another gap and another ranking of the magnetic orders.", "r²SCAN puts the filled 5f levels of plutonium too high and the empty ones too low, so the real gap may be much wider than r²SCAN's, as it was by 1.5 to 2 eV in our tests of three dioxides.", "With spin–orbit coupling a gap in r²SCAN+rVV10 is usually too narrow, so it needn't be nearer the real one than the gap without.", "r²SCAN+rVV10 can choose the wrong magnetic order, or give one to a crystal that really has none."], "caution": "Some of these results are doubtful; see the notes after them.", "values": {"electron_mass_mₑ": "over 50", "electron_masses_by_direction_mₑ": {"in the ab plane": "over 50", "along c": "over 50"}, "electron_density_of_states_mass_mₑ": 15, "effective_density_of_conduction_states_at_300_K_per_cm3": 1.4e+21, "conduction_bottom_at": "M", "distance_to_the_next_conduction_band_of_its_spin_eV": 0.0, "distance_to_the_conduction_bottom_of_the_other_spin_eV": 1.64, "hole_mass_mₑ": "over 50", "hole_masses_by_direction_mₑ": {"in the ab plane": "over 50", "along c": "over 50"}, "hole_density_of_states_mass_mₑ": 21, "effective_density_of_valence_states_at_300_K_per_cm3": 2.5e+21, "valence_top_at": "Γ", "distance_to_the_next_valence_band_of_its_spin_eV": 0.0, "distance_to_the_valence_top_of_the_other_spin_eV": 0.72}, "structure": {"cell": {"a": 7.176, "c": 12.751}, "sites": [["Ca", "2c", "1/3", "2/3", 0.25], ["In", "2b", 0, 0, 0], ["Pu", "2d", "2/3", "1/3", 0.25], ["Cl", "12i", 0.0001, 0.37, 0.6316]], "relaxed_in": "r²SCAN+rVV10", "starting_structure": "a calculated one from the Alexandria database"}, "ground_state": {"method": "r²SCAN+rVV10", "program": "dft", "energy_above_hull_meV_per_atom": 61, "magnetic_order": "ferromagnetic", "kind_of_order_is_decided_in_this_method": false}, "notes_on_the_results": {"notes": ["Electrons, whose edge lies at M: 77 mₑ in the ab plane and 130 along c, with a harmonic mean of 89. Their density-of-states mass, that of one band with both spins which would hold as many carriers as all their valleys do, is 14.7 mₑ. At the edge's own wavevector, the next band of its spin lies 0.03 eV higher. Among the states within 0.1 eV of the edge, that vertical distance falls to zero. The other spin's edge lies about 1.64 eV higher.", "The valence band comes within 0.02 eV of its top at M too.", "Holes, whose edge lies at Γ: 1600 mₑ in the ab plane and 1100 along c, with a harmonic mean of 1400. Their band comes within 0.02 eV of that edge at M, where the gap counts as direct. Their density-of-states mass, that of one band with both spins which would hold as many carriers as all their valleys do, is 21.5 mₑ. At the edge's own wavevector, the next band of its spin lies 0.01 eV lower. Among the states within 0.1 eV of the edge, that vertical distance falls to zero. The other spin's edge lies about 0.72 eV lower.", "HSE06 puts a band edge in another valley, so the masses may differ from these.", "The gap of these bands, 1.10 eV, is well under HSE06's, 3.19, so their edges may be other states than the real ones, or have other shapes.", "The interpolation failed our checks on a uniform k-mesh of 108 points, so these masses are from one of 256, with any finer points near the band edges.", "A check of the slopes at some points suggests that the interpolation makes the electrons about 8% too heavy.", "The remaining notes are on the crystal's structure and ground state.", "The ground state's moments on plutonium are the spins alone, without the orbital moments that spin–orbit coupling brings. The real moments on plutonium, and their order, may be quite different, or they may vanish.", "The magnetic order is undecided, since the lowest states are too close to rank with confidence.", "A distortion to a lower symmetry strains the crystal by up to 0.4% and shifts atoms by up to 0.03 Å, which is averaged out in the structure that is given."], "on_the_method": {"known_error": "We have no test on magnets or on bands as narrow as its electrons' and holes', whose masses depend strongly on the functional, and whose real carriers often hop as small polarons."}}, "run_times": {"this_property": ["r²SCAN+rVV10 single point with band energies, 8 runs (18 atoms, 75 k-points, spin-polarised): from 2.4 min (bands at 78 k-points) to 5.8 min (bands at 320 k-points) on 16 vCPUs (Intel Xeon), summing to 31 min.", "BoltzTraP2, band interpolation and Boltzmann transport, 2 runs (18 atoms, 10 bands): 5 s (34 irreducible k-points) and 6 s (95 irreducible k-points) on 4 vCPUs (AMD EPYC).", "Together these used 8.3 vCPU-hours."]}}